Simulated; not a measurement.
{"material": "RhO₂ on H-terminated diamond(110)", "family": "contacts to diamond", "design": {"semiconductor": "diamond", "face": "(110)", "contact": "RhO2", "termination": "H"}, "name": "RhO₂ on H-terminated diamond(110)", "semiconductor": "diamond", "semiconductor_face": "(110)", "contact": "RhO2", "contact_structure": "relaxed from COD 1538934", "contact_space_group": "P4_2/mnm", "spin": "none, so any magnetic order is left out", "terminating_element": "H", "segregated_element": null, "method": "Periodic cells of alternating semiconductor and contact, each with two interfaces and its own orientation of the contact, which takes the strain. The learned potential PET-MAD chose each cell's endings and arrangement. Our DFT code then relaxed all but the semiconductor's middle in r²SCAN (PAW, 480 eV). A barrier joins r²SCAN's Fermi level to the bulk's HSE06 band edges through the electrostatic potential in that middle, with spin–orbit coupling in the valence edge. It and the interface energy are means of the cell's two interfaces. The interface energy is against the bulk semiconductor and the strained contact, whose strain energy is the learned potential's, at the chemical potentials given, which are in the middle of any range that is left free, and against the pure element for any added atoms. That with no reservoir has each cell at the potentials that favour it least, of those that the two crystals allow. A relaxation has settled once its forces are under 0.12 eV/Å and the next step promises under 0.03 eV, or once they are under 0.35 eV/Å and two steps have gained under 0.03 eV.", "check_against_measurements": {"summary": "This method failed its comparison with measurements on such contacts. Against published hole barriers of 38 contacts on bare or terminated diamond, it was 0.62 eV off (root mean square), and 0.31 eV too high on average. The difference between two contacts or terminations was 0.66 eV off, which ties with the 0.67 eV of predicting none. Compounds and interface energies are unchecked. That comparison came before terminated faces were made to keep their order, and a rerun of most of those cases was no better. The calculated gap is 5.30 eV, against a measured 5.47 (as quoted by Baumann and Nemanich, Journal of Applied Physics 83, 2072, 1998). So these values are this method's, and aren't known to be a real contact's.", "properties": {}}, "notes": ["with one cell, the barrier is that of the arrangement found, and another search could give a different one", "every interface is clean and at 0 K; the search lets the outer 3 to 4 Å of each crystal mix, which for a reactive metal can take up most or all of the contact, as that may be only 11 Å thick", "the search is short and can miss the lowest arrangement, and the barriers have no image lowering or band bending", "the k-mesh is shifted to leave out the zone's centre, so states at a band's very edge aren't sampled; a negative barrier means that the Fermi level lies in the band, and its size is rough", "VASP supplied the band edges' small steps from the k-mesh to the true extrema, and the spin–orbit shift", "each face has one terminating atom for each of its outer atoms, and the search favoured arrangements that keep that layer on it under the contact"], "caution": "Some of these results are doubtful; see the notes after them.", "electron_barrier_eV": 4.89, "hole_barrier_eV": 0.41, "hse06_band_gap_eV": 5.3, "interface_energy_J_per_m2": 0.92, "interface_energy_with_no_reservoir_J_per_m2": 0.92, "values_are": "means over the cells", "cells_without_a_result": 0, "barrier_standard_error_eV": 0.14, "barrier_standard_error_is": "from the 0.14 eV by which such a contact's cells usually scatter", "chemical_potentials_against_the_elements_eV": {"C": 0.0, "Rh": -1.43, "O": -0.71}, "cells": [{"contact_face": "(100)", "contact_strains_percent": [-0.1, -2.8], "area_angstrom2": 26.9, "formula": "C90H12O24Rh12", "electron_barrier_eV": 4.89, "hole_barrier_eV": 0.41, "interface_energy_J_per_m2": 0.92, "rough_electron_barriers_at_the_semiconductors_upper_and_lower_faces_from_the_field_in_its_middle_eV": [4.79, 4.98], "k_mesh": [6, 4, 1], "largest_force_eV_per_angstrom": 0.211, "relaxation_settled": true, "thickest_mixed_layer_angstrom": 0.0, "contact_atoms": 36, "contact_atoms_over_3.6_angstrom_from_the_semiconductors": 32, "structure_from_the_learned_potential": {"lattice_angstrom": [[2.518, 3.561, 0.0], [-5.035, 3.561, 0.0], [-2.705, -0.605, 37.119]], "species": ["Rh", "Rh", "O", "O", "O", "O", "Rh", "Rh", "O", "O", "H", "H", "H", "H", "H", "H", "C", "C", "C", "C", "C", "C", "C", "C", "C", "C", "C", "C", "C", "C", "C", "C", "C", "C", "C", "C", "C", "C", "C", "C", "C", "C", "C", "C", "C", "C", "C", "C", "C", "C", "C", "C", "C", "C", "C", "C", "C", "C", "C", "C", "C", "C", "C", "C", "C", "C", "C", "C", "C", "C", "C", "C", "C", "C", "C", "C", "C", "C", "C", "C", "C", "C", "C", "C", "C", "C", "C", "C", "C", "C", "C", "C", "C", "C", "C", "C", "C", "C", "C", "C", "C", "C", "C", "C", "C", "C", "H", "H", "H", "H", "H", "H", "O", "O", "Rh", "Rh", "O", "O", "O", "O", "Rh", "Rh", "O", "O", "O", "O", "Rh", "Rh", "O", "O", "O", "O", "Rh", "Rh", "O", "O", "O", "O"], "cartesian_positions_angstrom": [[-2.217, 5.682, -14.464], [0.301, 3.902, -14.464], [-1.536, 3.975, -13.732], [0.982, 2.195, -13.728], [-1.54, 1.306, -12.925], [-4.058, 3.086, -12.925], [-2.198, 3.049, -12.22], [0.32, 1.265, -12.217], [-0.531, 2.734, -11.25], [-3.047, 4.514, -11.249], [0.014, 2.991, -9.075], [-1.254, 5.024, -9.072], [-1.242, 1.472, -9.072], [-3.765, 5.022, -9.072], [-2.504, 2.989, -9.068], [-2.509, 6.535, -9.073], [0.014, 3.576, -8.156], [-1.246, 4.43, -8.157], [1.272, 4.434, -8.159], [-3.77, 4.434, -8.154], [0.01, 0.014, -8.16], [-2.509, 3.581, -8.152], [-1.25, 5.34, -6.926], [-2.51, 2.666, -6.927], [-1.251, 1.781, -6.926], [0.009, 2.665, -6.927], [-3.766, 5.343, -6.924], [-2.507, 6.227, -6.926], [-1.252, 4.45, -5.664], [0.008, 3.557, -5.669], [-2.514, 3.559, -5.667], [-3.774, 4.452, -5.664], [-1.253, 0.893, -5.664], [-5.031, 3.557, -5.665], [0.006, 2.673, -4.407], [-2.515, 6.232, -4.405], [-2.515, 2.672, -4.406], [-1.256, 5.34, -4.405], [1.263, 1.778, -4.405], [-1.254, 1.781, -4.404], [-2.518, 3.561, -3.147], [-1.259, 4.451, -3.147], [-2.518, 7.121, -3.147], [-3.777, 4.451, -3.147], [0.0, 3.561, -3.147], [-1.259, 0.89, -3.147], [-1.259, 5.341, -1.888], [-2.518, 2.67, -1.888], [-3.777, 5.341, -1.888], [-2.518, 6.231, -1.888], [-1.259, 1.78, -1.888], [0.0, 2.67, -1.888], [-2.518, 3.561, -0.629], [-1.259, 4.451, -0.629], [-2.518, 7.121, -0.629], [-3.777, 4.451, -0.629], [0.0, 3.561, -0.629], [1.259, 4.451, -0.629], [-1.259, 5.341, 0.629], [-2.518, 2.67, 0.629], [-3.777, 5.341, 0.629], [-2.518, 6.231, 0.629], [-1.259, 1.78, 0.629], [0.0, 2.67, 0.629], [-2.518, 3.561, 1.888], [-1.259, 4.451, 1.888], [-2.518, 7.121, 1.888], [-3.777, 4.451, 1.888], [0.0, 3.561, 1.888], [1.259, 4.451, 1.888], [-1.259, 5.341, 3.147], [-2.518, 2.67, 3.147], [-3.777, 5.341, 3.147], [-2.518, 6.231, 3.147], [-1.259, 1.78, 3.147], [0.0, 2.67, 3.147], [-2.519, 3.561, 4.403], [-3.779, 4.451, 4.403], [1.257, 4.45, 4.403], [-0.002, 3.56, 4.404], [-0.002, -0.002, 4.405], [-1.26, 4.452, 4.404], [-2.519, 2.671, 5.661], [-3.779, 5.34, 5.662], [-2.52, 6.229, 5.662], [-1.26, 1.78, 5.66], [-0.002, 2.671, 5.661], [-1.26, 5.341, 5.662], [-3.778, 4.452, 6.92], [-2.519, 3.56, 6.919], [-0.002, 3.562, 6.918], [-1.261, 4.453, 6.922], [-1.26, 0.892, 6.919], [-2.52, 7.121, 6.918], [-0.002, 2.671, 8.178], [-3.78, 5.344, 8.18], [-2.518, 2.668, 8.178], [-1.262, 5.346, 8.181], [-1.259, 1.783, 8.179], [-2.522, 6.23, 8.178], [-2.522, 3.578, 9.408], [1.257, 4.433, 9.408], [-0.002, 3.579, 9.41], [-0.003, 0.018, 9.411], [-1.262, 4.429, 9.407], [-3.78, 4.434, 9.409], [-2.518, 2.986, 10.324], [-2.523, 6.544, 10.327], [-1.259, 1.471, 10.321], [-3.77, 5.021, 10.327], [-0.008, 2.994, 10.329], [-1.264, 5.016, 10.327], [-0.719, 3.02, 12.49], [-3.227, 4.812, 12.499], [0.128, 1.552, 13.459], [-2.388, 3.336, 13.462], [-1.738, 1.586, 14.156], [-4.254, 3.366, 14.157], [0.79, 2.48, 14.971], [-1.726, 4.261, 14.974], [0.111, 4.188, 15.705], [-2.407, 5.968, 15.705], [-3.1, 2.318, 16.488], [-0.583, 0.538, 16.487], [-3.103, 4.986, 17.264], [-0.584, 3.205, 17.263], [-2.406, 3.297, 18.029], [0.111, 1.516, 18.029], [-4.229, 3.392, 18.797], [-1.712, 1.612, 18.797], [-1.709, 4.282, 19.56], [0.808, 2.502, 19.56], [-2.405, 5.968, 20.331], [0.113, 4.187, 20.332], [-3.101, 2.315, 21.096], [-0.583, 0.535, 21.096], [-3.098, 4.985, 21.869], [-0.58, 3.205, 21.87]]}, "structure_relaxed_in_r2scan": {"lattice_angstrom": [[2.518, 3.561, 0.0], [-5.035, 3.561, 0.0], [-2.699, -0.594, 37.15]], "species": ["Rh", "Rh", "O", "O", "O", "O", "Rh", "Rh", "O", "O", "H", "H", "H", "H", "H", "H", "C", "C", "C", "C", "C", "C", "C", "C", "C", "C", "C", "C", "C", "C", "C", "C", "C", "C", "C", "C", "C", "C", "C", "C", "C", "C", "C", "C", "C", "C", "C", "C", "C", "C", "C", "C", "C", "C", "C", "C", "C", "C", "C", "C", "C", "C", "C", "C", "C", "C", "C", "C", "C", "C", "C", "C", "C", "C", "C", "C", "C", "C", "C", "C", "C", "C", "C", "C", "C", "C", "C", "C", "C", "C", "C", "C", "C", "C", "C", "C", "C", "C", "C", "C", "C", "C", "C", "C", "C", "C", "H", "H", "H", "H", "H", "H", "O", "O", "Rh", "Rh", "O", "O", "O", "O", "Rh", "Rh", "O", "O", "O", "O", "Rh", "Rh", "O", "O", "O", "O", "Rh", "Rh", "O", "O", "O", "O"], "cartesian_positions_angstrom": [[-2.226, 5.675, -14.497], [0.292, 3.895, -14.496], [-1.543, 3.969, -13.759], [0.974, 2.189, -13.759], [-1.542, 1.302, -12.969], [-4.059, 3.082, -12.969], [-2.213, 3.024, -12.234], [0.305, 1.242, -12.235], [-0.53, 2.731, -11.303], [-3.043, 4.519, -11.312], [-0.008, 2.988, -9.075], [-1.267, 5.016, -9.08], [-1.261, 1.472, -9.07], [-3.771, 5.027, -9.071], [-2.52, 2.986, -9.073], [-2.517, 6.545, -9.075], [-0.002, 3.577, -8.158], [-1.261, 4.43, -8.159], [1.257, 4.432, -8.159], [-3.777, 4.435, -8.157], [-0.001, 0.019, -8.159], [-2.521, 3.578, -8.158], [-1.26, 5.343, -6.928], [-2.517, 2.664, -6.928], [-1.259, 1.783, -6.926], [0.002, 2.666, -6.926], [-3.775, 5.346, -6.924], [-2.514, 6.228, -6.927], [-1.26, 4.452, -5.664], [-0.004, 3.559, -5.663], [-2.52, 3.559, -5.667], [-3.776, 4.452, -5.662], [-1.258, 0.885, -5.666], [-5.035, 3.559, -5.664], [0.0, 2.669, -4.404], [-2.517, 6.23, -4.405], [-2.514, 2.668, -4.406], [-1.259, 5.343, -4.406], [1.257, 1.782, -4.404], [-1.258, 1.777, -4.409], [-2.518, 3.561, -3.147], [-1.259, 4.451, -3.147], [-2.518, 7.121, -3.147], [-3.777, 4.451, -3.147], [0.0, 3.561, -3.147], [-1.259, 0.89, -3.147], [-1.259, 5.341, -1.888], [-2.518, 2.67, -1.888], [-3.777, 5.341, -1.888], [-2.518, 6.231, -1.888], [-1.259, 1.78, -1.888], [0.0, 2.67, -1.888], [-2.518, 3.561, -0.629], [-1.259, 4.451, -0.629], [-2.518, 7.121, -0.629], [-3.777, 4.451, -0.629], [0.0, 3.561, -0.629], [1.259, 4.451, -0.629], [-1.259, 5.341, 0.629], [-2.518, 2.67, 0.629], [-3.777, 5.341, 0.629], [-2.518, 6.231, 0.629], [-1.259, 1.78, 0.629], [0.0, 2.67, 0.629], [-2.518, 3.561, 1.888], [-1.259, 4.451, 1.888], [-2.518, 7.121, 1.888], [-3.777, 4.451, 1.888], [0.0, 3.561, 1.888], [1.259, 4.451, 1.888], [-1.259, 5.341, 3.147], [-2.518, 2.67, 3.147], [-3.777, 5.341, 3.147], [-2.518, 6.231, 3.147], [-1.259, 1.78, 3.147], [0.0, 2.67, 3.147], [-2.521, 3.561, 4.407], [-3.778, 4.451, 4.407], [1.255, 4.446, 4.405], [-0.008, 3.559, 4.407], [-0.001, -0.0, 4.408], [-1.262, 4.452, 4.407], [-2.52, 2.666, 5.665], [-3.784, 5.34, 5.667], [-2.523, 6.227, 5.665], [-1.262, 1.778, 5.664], [-0.004, 2.671, 5.668], [-1.265, 5.34, 5.667], [-3.782, 4.45, 6.924], [-2.526, 3.559, 6.922], [-0.006, 3.564, 6.925], [-1.266, 4.451, 6.928], [-1.261, 0.891, 6.926], [-2.524, 7.118, 6.924], [-0.008, 2.671, 8.187], [-3.787, 5.348, 8.181], [-2.52, 2.671, 8.188], [-1.263, 5.348, 8.188], [-1.266, 1.783, 8.189], [-2.523, 6.228, 8.188], [-2.527, 3.583, 9.419], [1.253, 4.433, 9.421], [-0.008, 3.585, 9.415], [-0.005, 0.022, 9.42], [-1.268, 4.435, 9.42], [-3.783, 4.438, 9.413], [-2.522, 2.992, 10.336], [-2.524, 6.55, 10.337], [-1.265, 1.47, 10.335], [-3.777, 5.025, 10.33], [-0.012, 3.0, 10.333], [-1.276, 5.019, 10.341], [-0.711, 3.032, 12.547], [-3.223, 4.821, 12.554], [0.121, 1.54, 13.475], [-2.397, 3.321, 13.473], [-1.727, 1.598, 14.204], [-4.244, 3.378, 14.205], [0.791, 2.485, 14.998], [-1.726, 4.266, 14.997], [0.11, 4.192, 15.734], [-2.408, 5.972, 15.735], [-3.128, 2.284, 16.549], [-0.61, 0.503, 16.548], [-3.13, 4.949, 17.244], [-0.612, 3.17, 17.244], [-2.41, 3.298, 18.047], [0.108, 1.517, 18.047], [-4.199, 3.437, 18.861], [-1.681, 1.657, 18.861], [-1.682, 4.327, 19.527], [0.836, 2.546, 19.527], [-2.41, 5.968, 20.341], [0.108, 4.187, 20.34], [-3.13, 2.278, 21.143], [-0.613, 0.498, 21.143], [-3.126, 4.954, 21.84], [-0.609, 3.173, 21.84]]}}], "notes_on_the_results": {"notes": ["at hole barriers under 0.59 eV the Fermi level is inside r²SCAN's own valence band, whose holes may hold the barrier up"]}, "run_times": ["structure search with the learned potential PET-MAD (138 atoms): 1,138 s on 16 vCPUs (AMD EPYC).", "r²SCAN relaxation in our DFT code (138 atoms): 118 s on 16 vCPUs (AMD EPYC).", "r²SCAN single point in our DFT code (138 atoms): 527 s on 16 vCPUs (AMD EPYC)."]}